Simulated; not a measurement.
{"formula": "Mg2SnO4", "space_group": "Pbam", "property": "Bader charges", "method": {"name": "r²SCAN, with Bader's analysis of the density", "program": "our DFT code", "known_error": "In our tests on over 100 crystals, our DFT code's and VASP's mean charges of an element differed by 0.01 e in the median, and by about 0.3 e at most, in perchlorates, where our DFT code's match a calculation with all the electrons."}, "notes": ["Sites are numbered by element in the order of the structure's list, and are given only where an element's atoms differ by 0.05 e or more.", "A Bader charge is not an oxidation state: in a salt it's usually smaller, and in an alloy it also counts how the atoms share the space.", "Our own script averages the atoms' charges, and gives any maximum of the density on a bond between two like atoms of a non-metal or metalloid to those atoms.", "The values leave out spin–orbit coupling.", "The remaining notes are on the crystal's structure and ground state.", "The gap in r²SCAN is typically 20 to 30% too narrow, by our tests."], "caution": "The crystal's structure or ground state is in some doubt; see the notes after the results.", "structure": {"cell": {"a": 5.149, "b": 9.828, "c": 3.069}, "sites": [["Mg", "4g", 0.0191, 0.288, 0], ["Sn", "2b", 0, 0, 0.5], ["O", "4g", 0.2903, 0.5886, 0], ["O", "4h", 0.2196, 0.8243, 0.5]], "relaxed_in": "r²SCAN", "starting_structure": "a calculated one from the Materials Project"}, "values": {"mean_charges_e": {"Mg": 1.75, "Sn": 2.55, "O": -1.51}, "charges_of_unlike_sites_e": {"O1": -1.46, "O2": -1.57}, "mean_basin_volumes_Å3": {"Mg": 4.8, "Sn": 9.8, "O": 14.6}}, "ground_state": {"method": "r²SCAN", "program": "our DFT code", "energy_above_hull_meV_per_atom": 43, "magnetic_order": "none"}, "notes_on_the_results": {"notes": ["The remaining notes are on the crystal's structure and ground state.", "The crystal's relaxation moved far from the starting structure.", "The crystal lies 43 meV per atom above another structure of this formula, one from Alexandria in space group P4_122."]}, "run_times": {"this_property": ["Our DFT code, r²SCAN single point with Bader charges (14 atoms, 252 k-points): 15 s on 4 vCPUs (AMD EPYC)."]}}